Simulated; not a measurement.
{"material": "amorphous SiO₂/largely crystalline HfO₂ with an oxide layer of Ho", "family": "dipole layers between amorphous silica and largely crystalline hafnia", "design": {"dopant": "Ho", "codopant": null, "share": 50}, "added_cations_1e14_per_cm2": {"Ho": 7.26}, "method": "Learned potentials made this structure. NEP89 quenched the two films, and PET-MAD relaxed them, and then, with every mass set to 25 u, melted the middle of the stack at 5000 K, held it at 3200 K for 4.5 ps, cooled it to 1400 K in 9 ps and then to 100 K, and relaxed it. r²SCAN in our DFT code at 500 eV (PAW, Γ point, dipole correction) then relaxed it for up to 12 steps, towards 0.12 eV/Å. Atoms tagged 0 stayed where the potentials put them, and those tagged 2 moved as one body. The undoped stacks' and crystalline oxides' values were calculated beforehand in our DFT code, with the same PAW files. A threshold shift is the vacuum step of a blank, which is the same stack with a layer of HfO₂, less this stack's. The learned potential is poor for open 4f shells, so it melted Y in place of Ho, and only the DFT relaxation tells the two apart. There Ho is trivalent, with its 4f electrons held in the core, so their levels are left out of the gap.", "check_against_measurements": "This method missed its check: for six elements, differences between mean shifts were 0.32 V off, where 0.25 was allowed and predicting no change gives 0.44. That supports a large change's direction, and not its size. The other quantities are unchecked. No measured shift was compared for Ho.", "limits": "There is no silicon channel, gate metal or fixed charge, and the layer was put at the interface by hand. The potentials have no explicit long-range electrostatics. PET-MAD's energies favour large dipoles more than r²SCAN's do, so it probably exaggerates differences between layers. The slab's free faces can set its gap. The melt's height is fixed by an assumed volume for each oxide, which the added thickness mostly repeats.", "note": "This is one small glass. Its step scatters from glass to glass by 0.6 to 1.2 V, depending on the layer, so only the mean of many is a prediction. A state's shares are as our DFT code divides it among the atoms, and another division would give other shares.", "caution": "Some of these results are doubtful; see the notes after them.", "zero_of_the_shifts": "The blank only adds HfO₂ to HfO₂, which should shift nothing, yet its vacuum step lies 0.26 ± 0.05 V from that of the stack with no layer, for an unknown cause. So the zero of these shifts is unsure by about that much, and those from the blank were mostly more negative than the measured ones.", "threshold_shift_of_all_cells_V": {"mean": -0.288, "standard_error": 0.065, "cells": 128, "mean_from_the_stack_with_no_layer": -0.023}, "r2SCAN": {"vacuum_step_hafnia_less_silica_eV": -1.34, "slab_gap_eV": 4.064, "highest_filled_state_shares": {"O": 0.95, "Si": 0.0, "Hf": 0.03, "Ho": 0.01}, "lowest_empty_state_shares": {"O": 0.38, "Si": 0.0, "Hf": 0.62, "Ho": 0.0}, "threshold_shift_V": -0.304, "largest_force_left_eV_per_angstrom": 0.088, "dopants": {"Ho": {"effective_coordination_number": 5.31, "oxygen_bond_angstrom": 2.25, "share_of_its_oxygens_on_Si": 0.47, "share_of_its_oxygens_on_Hf": 0.59}}, "Si_O_Si_bridges": 40, "oxygens_on_one_Si": 16, "O_O_bonds": 0}, "structure_from_the_learned_potentials": {"cell_angstrom": [10.5, 10.5, 29.0], "elements": "O Si Si O O Si Si O O Si O O Si O O O O O Si O O O O O O O O O Si O O Si O O O Si Si O O O Si O O O Si O O Si O O Si Si Si O Si O O O O Si O O Si Si Si O Si Si O O O O O O Hf O Hf Hf O O O O Hf Hf O Hf O O O O O O Hf Hf O O Hf Hf O O Hf O O Hf Hf O O O O Hf Hf O O Hf O O Hf O O O O O Hf O O Hf O Hf O Hf O O O O Hf O O O Hf O O O O Hf Ho O O O O Ho O Ho O Ho O O Ho O O Ho Ho Ho O O", "tags": "01110100000101101000111101010101000000001111011110100011100101011101100111221122212122111222121122112212222111121121112212121211122222121122112111111111111111111111", "positions_angstrom": [[0.079, 10.281, 7.75], [6.867, 4.724, 16.041], [5.191, 6.251, 14.035], [1.049, 3.824, 9.932], [1.404, 2.57, 7.546], [6.947, 3.499, 9.187], [5.028, 10.358, 7.114], [2.867, 2.865, 5.436], [10.083, 4.404, 7.77], [9.795, 4.608, 6.158], [2.537, 8.238, 8.518], [6.079, 2.491, 10.129], [1.362, 2.436, 5.925], [7.858, 7.161, 11.037], [5.906, 0.166, 11.246], [9.0, 10.304, 5.591], [10.394, 7.066, 10.21], [5.268, 10.115, 8.693], [1.043, 3.939, 8.346], [8.203, 4.44, 5.807], [8.857, 9.166, 9.49], [6.458, 5.98, 15.064], [1.38, 8.847, 13.479], [1.169, 0.43, 12.019], [4.459, 1.349, 6.811], [2.416, 2.699, 11.871], [0.972, 0.906, 5.534], [3.451, 0.583, 10.599], [0.024, 10.211, 6.112], [5.752, 2.427, 12.836], [4.045, 9.175, 6.581], [6.342, 1.685, 11.555], [6.815, 3.069, 7.59], [0.403, 8.743, 5.591], [2.076, 5.134, 7.951], [9.358, 0.05, 8.802], [3.682, 5.298, 8.173], [0.218, 3.483, 5.398], [10.279, 6.094, 5.708], [7.656, 1.917, 5.471], [0.054, 4.929, 13.812], [10.23, 2.807, 11.858], [5.026, 7.863, 14.289], [1.031, 4.897, 12.456], [0.621, 7.326, 6.331], [3.895, 5.493, 9.734], [8.469, 3.355, 9.958], [4.728, 10.098, 10.272], [4.49, 8.591, 10.705], [2.228, 7.192, 6.121], [2.662, 1.091, 11.934], [4.264, 2.882, 6.282], [7.805, 0.562, 6.336], [8.265, 0.832, 7.881], [9.153, 2.156, 10.868], [9.038, 4.961, 13.354], [6.678, 5.022, 9.624], [6.435, 10.212, 6.332], [4.238, 3.925, 7.539], [0.813, 9.342, 12.025], [4.31, 6.599, 7.419], [1.405, 8.9, 10.543], [3.308, 7.849, 7.129], [1.124, 3.588, 11.519], [1.064, 7.882, 9.272], [9.859, 1.07, 9.927], [7.058, 3.302, 6.019], [9.153, 8.048, 10.686], [0.731, 3.808, 14.83], [5.545, 3.432, 5.402], [0.199, 7.421, 7.916], [5.745, 3.618, 15.87], [9.775, 7.211, 19.953], [2.346, 9.412, 18.64], [4.306, 3.721, 22.076], [0.424, 3.724, 23.551], [6.087, 9.048, 19.485], [2.185, 5.335, 15.601], [5.722, 5.476, 21.594], [3.192, 5.471, 21.789], [2.866, 0.22, 23.599], [7.118, 7.223, 19.414], [6.97, 1.97, 23.177], [0.67, 5.466, 19.437], [8.443, 5.471, 21.789], [6.971, 8.969, 23.177], [1.818, 7.084, 19.688], [2.711, 0.3, 16.041], [7.121, 3.783, 19.496], [8.115, 7.219, 23.601], [5.675, 3.724, 23.549], [5.719, 1.974, 21.592], [3.403, 3.657, 18.187], [1.721, 8.968, 23.178], [8.315, 3.994, 16.059], [9.84, 3.718, 19.935], [1.721, 5.47, 23.179], [4.307, 7.221, 22.078], [4.494, 5.394, 17.989], [7.1, 5.495, 17.559], [1.72, 1.97, 23.177], [0.425, 0.224, 23.55], [9.745, 5.492, 17.996], [9.558, 3.721, 22.077], [9.557, 7.222, 22.077], [0.424, 7.225, 23.553], [0.47, 1.974, 21.593], [10.183, 2.369, 17.781], [2.187, 1.69, 18.267], [8.615, 7.204, 17.998], [5.882, 5.504, 19.433], [3.193, 8.97, 21.789], [9.724, 8.924, 11.969], [8.583, 3.728, 18.036], [8.116, 0.219, 23.6], [4.763, 1.974, 17.913], [8.897, 0.275, 17.931], [4.622, 3.679, 19.941], [2.865, 7.218, 23.601], [3.192, 1.972, 21.788], [4.661, 7.266, 19.951], [8.442, 8.971, 21.789], [3.65, 0.224, 17.867], [2.867, 3.72, 23.602], [10.252, 8.503, 17.807], [9.556, 0.222, 22.076], [4.609, 0.182, 19.845], [6.121, 1.928, 19.465], [7.199, 0.217, 19.827], [4.306, 0.221, 22.076], [5.674, 0.225, 23.55], [0.472, 5.475, 21.594], [8.443, 1.972, 21.787], [5.674, 7.224, 23.552], [0.709, 8.769, 19.537], [0.471, 8.974, 21.593], [10.169, 0.242, 19.643], [1.956, 5.34, 17.637], [6.971, 5.47, 23.178], [5.721, 8.974, 21.594], [2.365, 7.558, 16.021], [7.649, 1.83, 17.919], [8.117, 3.72, 23.601], [0.704, 2.181, 19.533], [5.396, 6.737, 10.463], [0.528, 6.235, 14.686], [3.81, 5.518, 14.454], [7.58, 9.215, 17.82], [5.401, 10.462, 15.294], [3.292, 7.312, 18.107], [9.983, 0.157, 16.24], [1.077, 1.874, 16.076], [8.555, 7.677, 16.0], [0.147, 8.327, 15.545], [2.892, 3.358, 16.178], [5.736, 5.892, 12.529], [7.72, 5.085, 11.768], [1.915, 3.817, 19.658], [4.924, 8.958, 17.686], [3.382, 9.335, 14.496], [4.812, 2.023, 14.779], [6.456, 8.7, 15.864], [7.97, 1.59, 11.783], [3.415, 0.745, 13.323]]}, "structure_after_r2SCAN": {"cell_angstrom": [10.5, 10.5, 29.0], "elements": "O Si Si O O Si Si O O Si O O Si O O O O O Si O O O O O O O O O Si O O Si O O O Si Si O O O Si O O O Si O O Si O O Si Si Si O Si O O O O Si O O Si Si Si O Si Si O O O O O O Hf O Hf Hf O O O O Hf Hf O Hf O O O O O O Hf Hf O O Hf Hf O O Hf O O Hf Hf O O O O Hf Hf O O Hf O O Hf O O O O O Hf O O Hf O Hf O Hf O O O O Hf O O O Hf O O O O Hf Ho O O O O Ho O Ho O Ho O O Ho O O Ho Ho Ho O O", "tags": "01110100000101101000111101010101000000001111011110100011100101011101100111221122212122111222121122112212222111121121112212121211122222121122112111111111111111111111", "positions_angstrom": [[0.079, 10.281, 7.75], [7.266, 4.616, 15.611], [5.489, 6.131, 13.691], [1.073, 3.781, 9.905], [1.404, 2.57, 7.546], [7.015, 3.515, 9.147], [5.028, 10.358, 7.114], [2.867, 2.865, 5.436], [10.083, 4.404, 7.77], [9.795, 4.608, 6.158], [2.537, 8.238, 8.518], [6.147, 2.512, 10.072], [1.362, 2.436, 5.925], [7.924, 7.237, 10.982], [5.961, 0.167, 11.196], [9.0, 10.304, 5.591], [10.477, 7.137, 10.252], [5.268, 10.115, 8.693], [1.043, 3.939, 8.346], [8.203, 4.44, 5.807], [8.852, 9.179, 9.475], [6.792, 5.896, 14.68], [1.614, 8.718, 13.133], [1.238, 0.498, 12.052], [4.459, 1.349, 6.811], [2.533, 2.701, 11.8], [0.972, 0.906, 5.534], [3.48, 0.55, 10.54], [0.024, 10.211, 6.112], [5.808, 2.436, 12.728], [4.045, 9.175, 6.581], [6.411, 1.692, 11.478], [6.815, 3.069, 7.59], [0.403, 8.743, 5.591], [2.076, 5.134, 7.951], [9.358, 0.05, 8.802], [3.682, 5.298, 8.173], [0.218, 3.483, 5.398], [10.279, 6.094, 5.708], [7.656, 1.917, 5.471], [0.164, 4.849, 13.692], [10.319, 2.792, 11.829], [5.359, 7.748, 13.898], [1.159, 4.908, 12.337], [0.621, 7.326, 6.331], [3.96, 5.491, 9.721], [8.535, 3.366, 9.94], [4.764, 10.072, 10.266], [4.539, 8.568, 10.735], [2.228, 7.192, 6.121], [2.761, 1.1, 11.891], [4.264, 2.882, 6.282], [7.805, 0.562, 6.336], [8.265, 0.832, 7.881], [9.22, 2.158, 10.854], [9.173, 4.978, 13.18], [6.805, 5.07, 9.464], [6.435, 10.212, 6.332], [4.238, 3.925, 7.539], [0.868, 9.428, 11.885], [4.31, 6.599, 7.419], [1.271, 9.162, 10.319], [3.308, 7.849, 7.129], [1.222, 3.563, 11.477], [1.055, 7.955, 9.223], [9.905, 1.074, 9.901], [7.058, 3.302, 6.019], [9.216, 8.125, 10.689], [0.929, 3.666, 14.563], [5.545, 3.432, 5.402], [0.199, 7.421, 7.916], [6.116, 3.546, 15.542], [10.305, 6.951, 19.413], [2.908, 9.119, 18.158], [4.856, 3.457, 21.531], [0.974, 3.46, 23.005], [6.585, 8.797, 18.965], [2.484, 5.172, 15.163], [6.271, 5.212, 21.048], [3.742, 5.207, 21.243], [3.416, -0.044, 23.053], [7.644, 6.997, 18.98], [7.519, 1.706, 22.631], [1.143, 5.215, 18.905], [8.993, 5.208, 21.243], [7.52, 8.706, 22.631], [2.313, 6.818, 19.158], [2.766, -0.174, 15.679], [7.61, 3.547, 18.923], [8.665, 6.956, 23.055], [6.225, 3.46, 23.003], [6.269, 1.71, 21.046], [3.875, 3.395, 17.674], [2.271, 8.705, 22.632], [8.69, 3.843, 15.571], [10.345, 3.457, 19.391], [2.27, 5.206, 22.633], [4.857, 6.958, 21.532], [4.948, 5.142, 17.517], [7.543, 5.4, 17.08], [2.27, 1.706, 22.631], [0.974, -0.04, 23.004], [10.197, 5.251, 17.471], [10.108, 3.457, 21.531], [10.106, 6.959, 21.531], [0.974, 6.962, 23.007], [1.02, 1.711, 21.047], [10.632, 2.077, 17.278], [2.688, 1.412, 17.74], [9.069, 6.975, 17.51], [6.374, 5.283, 18.909], [3.743, 8.706, 21.243], [9.77, 9.021, 11.963], [9.068, 3.464, 17.506], [8.666, -0.044, 23.054], [5.202, 1.724, 17.298], [9.329, 0.02, 17.487], [5.132, 3.374, 19.388], [3.415, 6.954, 23.056], [3.742, 1.709, 21.242], [5.165, 7.007, 19.431], [8.992, 8.708, 21.243], [4.163, -0.1, 17.198], [3.416, 3.456, 23.056], [10.654, 8.38, 17.348], [10.106, -0.042, 21.53], [5.151, -0.06, 19.238], [6.586, 1.67, 18.884], [7.735, -0.005, 19.285], [4.855, -0.042, 21.53], [6.224, -0.039, 23.004], [1.021, 5.212, 21.048], [8.992, 1.708, 21.241], [6.224, 6.96, 23.006], [1.247, 8.53, 19.008], [1.021, 8.71, 21.047], [10.677, -0.006, 19.162], [2.42, 5.098, 17.151], [7.521, 5.206, 22.632], [6.271, 8.71, 21.048], [2.778, 7.344, 15.547], [8.086, 1.589, 17.357], [8.666, 3.456, 23.055], [1.223, 1.91, 18.993], [5.51, 6.742, 10.293], [0.731, 6.115, 14.546], [4.146, 5.353, 14.078], [7.985, 8.984, 17.332], [5.406, 10.267, 15.262], [3.775, 7.037, 17.604], [10.275, -0.053, 15.712], [1.431, 1.574, 15.569], [8.935, 7.53, 15.534], [0.502, 8.27, 15.156], [3.268, 3.082, 15.648], [5.974, 5.754, 12.185], [7.982, 5.162, 11.514], [2.41, 3.559, 19.129], [5.424, 8.553, 17.2], [3.631, 9.109, 14.11], [5.034, 1.962, 14.657], [6.824, 8.5, 15.441], [8.03, 1.568, 11.729], [3.556, 0.713, 13.232]]}, "notes_on_the_results": {"known_limit": "Where our DFT code holds a lanthanide's 4f shell in the core, it uses pslibrary's PAW files with an added f projector. That projector was set by agreement with VASP, so a repeat in VASP isn't wholly independent. "}, "run_times": ["melt and quench of 2 cells with the learned potential PET-MAD, 64 runs (164 atoms): 2,412 to 5,199 s each on 4 vCPUs (AMD EPYC, Intel Xeon).", "r²SCAN relaxation in our DFT code, 128 runs (164 atoms): 117 to 1,041 s each on 16 vCPUs (AMD EPYC, Intel Xeon).", "HSE06 single point in our DFT code, 4 runs (164 atoms): 493 to 879 s each on 16 vCPUs (AMD EPYC, Intel Xeon)."]}